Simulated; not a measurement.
{"formula": "La2YbS4", "space_group": "I-42d", "property": "refractive index and optical absorption", "method": {"name": "r²SCAN by independent particles, moved to HSE06's gap, without excitons, local fields, phonons or spin–orbit coupling", "program": "dft", "known_error": "We have no test on compounds of ytterbium, and in our tests on 54 other crystals with direct gaps over 1.2 eV, it missed the refractive index measured below the gap by 3% on average."}, "notes": ["The onsets share the error of HSE06's gap. In our tests on two compounds of divalent ytterbium, HSE06's gap without spin–orbit coupling was 0.3 and 0.85 eV narrower than the measured one.", "HSE06 puts ytterbium's filled 4f levels too high, so a gap that starts from them is too narrow, and far too narrow with the coupling.", "The remaining notes are on the crystal's structure and ground state.", "r²SCAN binds trivalent Yb too weakly, by about 0.6 eV for each Yb atom beyond its usual error, and divalent YbCl₂ by 0.4, in our tests against measurement.", "r²SCAN puts ytterbium's filled 4f states too high, so the real gap may be much wider than r²SCAN's.", "The ground state's two gaps alone don't show whether spin–orbit coupling has inverted the bands.", "With spin–orbit coupling a gap in r²SCAN is usually too narrow, unless the bands are inverted, so it needn't be nearer the real one than the gap without."], "caution": "Some of these results are doubtful; see the notes after them.", "values": {"refractive_index_at_long_wavelengths": 2.7, "electronic_permittivity": 7.29, "refractive_index_at_589_nm": 3.43, "refractive_index_at_589_nm_by_polarisation": {"across c": 3.31, "along c": 3.65}, "birefringence_at_long_wavelengths": 0.046, "birefringence_at_589_nm": 0.345, "abbe_number": null, "onset_of_direct_absorption_at_1_per_μm_eV": 1.76, "onset_above_band_gap_eV": 0.03, "onset_of_direct_absorption_at_10_per_μm_eV": 2.03, "direct_absorption_at_589_nm_per_μm": 15, "efficiency_of_an_ideal_solar_cell_0.5_μm_thick_by_direct_absorption_percent": 27.4}, "structure": {"cell": {"a": 8.638, "c": 8.705}, "sites": [["La", "8d", 0.3709, 0.25, 0.125], ["Yb", "4a", 0, 0, 0], ["S", "16e", 0.0717, 0.1819, 0.3009]], "relaxed_in": "r²SCAN", "starting_structure": "a calculated one from the Alexandria database"}, "ground_state": {"method": "r²SCAN", "program": "dft", "energy_above_hull_meV_per_atom": 15, "magnetic_order": "none"}, "notes_on_the_results": {"notes": ["The shift to HSE06's gap, of 1.31 eV, is probably set by d or f levels. It would then be false for the other transitions, and this spectrum far from the real one.", "Every transition is moved up by 1.31 eV, which makes the least direct gap 1.73 eV, as in HSE06. That is also its band gap.", "The transition across r²SCAN's least direct gap, at Γ, is weak: its Kane energy 2|p|²/m is 0.08 eV, as a mean over polarisations (0.10 across c and 0.03 along c). Several states lie at each end, and the Kane energy is summed over those at one end. The first transition at that point whose mean Kane energy is 1 eV or more lies 3.00 eV higher.", "The polarisations' onsets lie close together: their spread, from where one reaches 1 per μm to where all do, is 0.07 eV.", "Up to 9 eV, the mean ε₂, smoothed by 0.1 eV, has peaks of 6.7 at 2.3 eV, 9.8 at 5.9 eV and 9.7 at 7.5 eV.", "Light of 589 nm lies above the direct gap, so the index there is the real part of a complex one, which we haven't tested and which can change fast with the wavelength. The mean index doesn't rise from 656 nm to 486, where it is 3.29 and 2.00, so it has no Abbe number.", "Sunlight (AM1.5G) offers 21.6 mA/cm² above the band gap of 1.73 eV, of which a film 500 nm thick on a mirror, with no reflection at its front, absorbs 20.8. With only the radiative loss of a perfect absorber with that gap, a film's efficiency would be 27.4%. That is as uncertain as the absorption near the edge.", "The shift exceeds the gap that it corrects, so the strength of the absorption near the edge is uncertain. r²SCAN misplaces the f levels of La and Yb, so the transitions from or to them are unreliable.", "Spin–orbit coupling, which is left out, narrows the least direct gap by 0.53 eV, and may move the onsets by as much. A solar cell's efficiency could be far from this one."]}, "run_times": {"this_property": ["HSE06 single point with band energies (14 atoms, 75 k-points, bands at 5 k-points): 4.8 min on 16 vCPUs (Intel Xeon).", "r²SCAN single point with independent-particle optics (14 atoms, 5×5×5 k-mesh, 189 bands, k·p interpolation between the k-points): 2.8 min on 4 vCPUs (Intel Xeon).", "r²SCAN single point with independent-particle optics (14 atoms, 5×5×5 k-mesh, 1 k-point for the optics, 76 empty bands): 86 s on 4 vCPUs (Intel Xeon).", "Together these used 93 vCPU-minutes."]}}